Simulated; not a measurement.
{"formula": "La2Zr2O5Se2", "space_group": "I4/mmm", "property": "Raman spectrum", "method": {"name": "harmonic modes at Γ, from force constants, Born charges and Raman tensors by perturbation theory in r²SCAN, with Placzek's formula for a powder's areas at 532 nm and 300 K, off resonance", "program": "The DFT code, with our own scripts for the modes, their symmetries and their areas", "known_error": "In our tests on 40 insulators, half of 110 measured Raman lines were met within 1.4%, and nine in ten within 7%; the line of largest area was the one that is measured strongest in 8 of 10 crystals (whose spectra we took from memory), and no efficiency was set against a measured one."}, "notes": ["Strongest means of largest area. Widths aren't calculated, and a narrow line may stand taller.", "Only a few kinds of bond are examined in naming a mode's motion, so it may also stretch others.", "The remaining notes are on the crystal's structure and ground state.", "The gap in r²SCAN is typically 20 to 30% too narrow, by our tests."], "caution": "Some of these results are doubtful; see the notes after them.", "structure": {"cell": {"a": 4.078, "c": 24.887}, "sites": [["La", "4e", 0, 0, 0.3352], ["Zr", "4e", 0, 0, 0.0783], ["O", "2a", 0, 0, 0], ["O", "8g", 0, 0.5, 0.0995], ["Se", "4e", 0, 0, 0.2041]], "relaxed_in": "r²SCAN", "starting_structure": "a calculated one from the Alexandria database"}, "values": {"lines_allowed_by_symmetry": 10, "strongest_line_cm-1": 478, "strongest_line_percent_of_area": 39, "strongest_line_efficiency_1e-9_per_cm_per_sr": 400, "total_efficiency_1e-9_per_cm_per_sr": 1000, "lines": [{"frequency_cm-1": 49, "symmetry": "Eg", "area_percent_of_strongest": null, "kinetic_energy_and_motion": "La 47%, Zr 26%, Se 17%"}, {"frequency_cm-1": 105, "symmetry": "A1g", "area_percent_of_strongest": 1, "kinetic_energy_and_motion": "La 71%, Se 22%"}, {"frequency_cm-1": 127, "symmetry": "Eg", "area_percent_of_strongest": 41, "kinetic_energy_and_motion": "Zr 53%, Se 20%, La 17%"}, {"frequency_cm-1": 169, "symmetry": "Eg", "area_percent_of_strongest": 1, "kinetic_energy_and_motion": "Se 63%, La 36%"}, {"frequency_cm-1": 173, "symmetry": "A1g", "area_percent_of_strongest": 34, "kinetic_energy_and_motion": "Se 78%, La 21%"}, {"frequency_cm-1": 252, "symmetry": "Eg", "area_percent_of_strongest": 13, "kinetic_energy_and_motion": "O 83%, Zr 17%"}, {"frequency_cm-1": 279, "symmetry": "A1g", "area_percent_of_strongest": 21, "kinetic_energy_and_motion": "Zr 71%, O 22%"}, {"frequency_cm-1": 290, "symmetry": "B1g", "area_percent_of_strongest": 41, "kinetic_energy_and_motion": "O 100%"}, {"frequency_cm-1": 478, "symmetry": "Eg", "area_percent_of_strongest": 100, "kinetic_energy_and_motion": "O 98%; stretches Zr–O"}, {"frequency_cm-1": 500, "symmetry": "A1g", "area_percent_of_strongest": 1, "kinetic_energy_and_motion": "O 72%, Zr 26%"}], "optical_modes_by_where_symmetry_allows_them": {"Raman": "4A1g + B1g + 5Eg", "infrared": "4A2u + 5Eu", "neither Raman nor infrared": "B2u"}, "mean_electronic_permittivity": 5.37}, "ground_state": {"method": "r²SCAN", "program": "dft", "energy_above_hull_meV_per_atom": 15, "magnetic_order": "none"}, "notes_on_the_results": {"notes": ["Its lines under 50 cm⁻¹ aren't counted among the strongest, in the shares or in the efficiencies. They lie close to the laser's own line, and their areas go nearly as the inverse square of an unsure frequency. As calculated, and in percent of the strongest line above 50 cm⁻¹, the area is 45 at 49 cm⁻¹.", "For the three strongest lines above 50 cm⁻¹, the sites with at least 15% of the kinetic energy are: O2 (98%) in the Eg line at 478 cm⁻¹; Zr (53%), Se (20%) and La (17%) in the Eg line at 127 cm⁻¹; O2 (100%) in the B1g line at 290 cm⁻¹. An element's sites are numbered in the structure's order.", "With a least direct gap of only 2.25 eV in r²SCAN, the Raman strengths are rough, and in our test a gap of 1.2 eV gave ZnO the wrong strongest line. They grow fast as a gap narrows, so any error in the gap shows in them, and a laser of 2.33 eV that is near the real gap, or above it, gives other strengths, by resonance.", "A separate calculation of its harmonic spectrum, by frozen waves, found no imaginary mode at its own wavevectors."]}, "run_times": {"this_property": ["r²SCAN DFPT Γ-point phonons, permittivity and Born charges with their ground state (11 atoms, 100 k-points, further k-points of its own for the field's response): 69 s on 16 vCPUs (Intel Xeon).", "r²SCAN DFPT Raman tensors and χ⁽²⁾ with their ground state (11 atoms, 49 k-points, further k-points of its own for the field's response): 61 s on 16 vCPUs (Intel Xeon).", "Together these used 35 vCPU-minutes."]}}